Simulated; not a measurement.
{"formula": "NbPdSn", "space_group": "P6_3/mmc", "property": "optical response and colour of a metal", "method": {"name": "r²SCAN", "program": "dft", "known_error": "In our tests on 21 metals, its reflectance near 633 nm missed the measured one by 4 percentage points in the median, but by 19 to 28 in copper, TiN and AuAl₂, and in an earlier test by 38 in VN."}, "notes": ["The spectrum is that of independent particles, without local fields or spin–orbit coupling. The free electrons' damping isn't calculated, but taken as 0.1 eV. The transitions between bands are smeared by 0.1 eV, and their lifetimes, which would smooth peaks and dips, are left out.", "A reflectance is a flat surface's at normal incidence, and the colour is that of its mirror reflection in daylight. They and ε are means over polarisations. The film is free-standing and has that mean ε, and the sunlight is AM1.5G. The sphere is far smaller than the wavelength, and a value for a range is a mean over photon energy. The dip is the lowest clear local minimum from 390 to 750 nm, and its place is only rough.", "The lowest plasmon is taken as the first energy at which ε₁ rises through zero with an ε₂ under 2, or under 5 if that zero is sharp. The strongest peak of energy loss can lie far higher. Over 8 eV ε₁ often grazes zero, so the plasmon can be many eV wide, and another zero could have counted. Its energy hasn't been tested against measurement."], "values": {"unscreened_plasma_energy_of_free_electrons_eV": 2.99, "least_unscreened_plasma_energy_over_polarisations_eV": 2.81, "polarisation_of_plasmon_and_onset": "along c", "lowest_plasmon_eV": 16.06, "interband_onset_eV": null, "reflectance_percent": {"450 nm": 45, "550 nm": 45, "633 nm": 46, "650 nm": 48}, "permittivity_at_633_nm": {"ε1": 2.6, "ε2": 15}, "dip_in_reflectance": {"wavelength_nm": 570, "reflectance_percent": 43}, "interband_ε2": {"0.5 eV": 65, "0.75 eV": 51, "1 eV": 36, "1.25 eV": 27, "1.5 eV": 21, "2 eV": 15, "3 eV": 15, "5 eV": 14}, "colour_CIELAB": {"L*": 73, "a*": -1, "b*": -1, "C*": 2}, "sunlight_absorbed_by_an_opaque_piece_percent": 47, "daylight_through_a_10_nm_film_percent": 29, "width_of_hyperbolic_range_eV": 0.0, "absorption_of_a_small_sphere_in_water_um2_per_um3": {"400 to 700 nm": 13, "700 to 1350 nm": 5.8}, "mean_interband_ε2_from_800_to_2500_nm": 38}, "structure": {"cell": {"a": 4.598, "c": 5.862}, "sites": [["Nb", "2a", 0, 0, 0], ["Pd", "2c", "1/3", "2/3", 0.25], ["Sn", "2d", "1/3", "2/3", 0.75]], "relaxed_in": "r²SCAN", "starting_structure": "a calculated one from the Alexandria database"}, "ground_state": {"method": "r²SCAN", "program": "dft", "energy_above_hull_meV_per_atom": 98, "magnetic_order": "none"}, "notes_on_the_results": {"notes": ["The free electrons' plasma energy is 2.99 eV (2.8 across c and 3.3 along c). The plasmon is given for light polarised along c, where the crystal conducts best. That polarisation's ε₁ first rises through zero at 0.36 eV, but with an ε₂ of 109 that is too damped to count as a plasmon. The lowest zero that is sharp, or has little loss, is the plasmon at 16.06 eV.", "Up to 8 eV, the mean ε₂ of the transitions between bands has a local peak of 16 at 3.7 eV. For light polarised along c, the ε₂ of the transitions between bands is already over 1 at 0.3 eV, the lowest energy that is looked at, so no onset is given. A clear window, in which it stays under 1 just above the plasmon, is looked for only where the plasmon lies under 5 eV.", "At 633 nm, by axis, ε is 4.3 + 14i across c and −0.68 + 19i along c. Depending on the polarisation, it reflects 43% across c and 54% along c, a contrast of 11 points.", "Between 0.5 and 5 eV, a small sphere of it in water absorbs with its most prominent peak at 3.36 eV, where its cross-section for each volume is 23 μm² per μm³ and ε is 2.8 + 8.6i for the polarisation that absorbs most. By 5 eV that cross-section has risen further, to 36. The sphere's plasmon needs ε₁ near −3.5 and a small ε₂.", "From 4.40 eV to 5.32 eV, ε₁ is negative for one polarisation and positive for another, and that is the widest of several such stretches. But to count as hyperbolic it has to be larger in size than ε₂ in both, and no such range is 0.05 eV wide. Within that stretch it comes nearest at 5.07 eV, where ε is −3.1 + 13i across c and 3.7 + 15i along c."]}, "run_times": {"this_property": ["r²SCAN single point with independent-particle optics (6 atoms, 800 k-points, 99 bands, k·p interpolation between the k-points): 99 s on 4 vCPUs (Intel Xeon)."]}}